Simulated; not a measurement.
{"formula": "RbCuZrS3", "space_group": "Cmcm", "property": "relaxed structure and ground state", "method": {"name": "PBE+D3", "program": "dft", "in_general": "The crystal is relaxed with density functional theory in a plane-wave PAW code, using PBE+D3, with spin. That is PBE, a GGA functional, with the D3(BJ) correction for dispersion forces. DFT starts from a learned potential's guess (PET-MAD or PET-OMat) where that lies near the starting structure, and from the starting structure too where the guess goes far. A few collinear magnetic orders are tried wherever a moment survives, and the relaxation keeps the starting symmetry unless such an order lowers it. All this is at 0 K, for perfectly ordered crystals, without zero-point energy, spin–orbit coupling or a Hubbard U."}, "values": {"volume_Å3_per_atom": 21.9, "density_g_per_cm3": 4.25, "formation_energy_eV_per_atom": -1.331, "band_gap_eV": 0.58, "least_direct_gap_eV": 0.58, "magnetic_order": "none"}, "structure": {"cell": {"a": 3.722, "b": 14.515, "c": 9.726}, "sites": [["Rb", "4c", 0, 0.2565, 0.25], ["Cu", "4c", 0, 0.5349, 0.25], ["Zr", "4a", 0, 0, 0], ["S", "4c", 0, 0.9393, 0.25], ["S", "8f", 0, 0.3812, 0.5516]], "relaxed_in": "PBE+D3", "starting_structure": "a calculated one from the Alexandria database", "before_relaxation": {"space_group": "Cmcm", "cell": {"a": 3.785, "b": 14.941, "c": 9.861}, "sites": [["Rb", "4c", 0, 0.2562, 0.25], ["Cu", "4c", 0, 0.5328, 0.25], ["Zr", "4a", 0, 0, 0], ["S", "4c", 0, 0.94, 0.25], ["S", "8f", 0, 0.385, 0.5535]]}}, "notes_on_the_results": {"notes": ["Relaxed RbCuZrS₃: space group Cmcm, 12 atoms in the primitive cell, 21.90 Å³ per atom, 4.25 g/cm³", "Neighbours: Rb has 8 S (2 at 3.24, 4 at 3.34 and 2 at 3.45 Å). Cu has 4 S (2 at 2.28 and 2 at 2.32 Å) and 4 Zr at 3.10 Å [CuS₄ tetrahedron, angles 107 to 116°]. Zr has 6 S at 2.59 Å and 4 Cu at 3.10 Å [ZrS₆ octahedron]. S1 has 2 Cu at 2.32 Å (107° apart), 2 Zr at 2.59 Å and 2 Rb at 3.24 Å. S2 has 1 Cu at 2.28 Å, 2 Zr at 2.59 Å and 3 Rb (2 at 3.34 and 1 at 3.45 Å). The shortest Rb–Cu distance is 3.72 Å, Rb–Rb 3.72 Å, Cu–Cu 3.72 Å and Zr–Zr 3.72 Å.", "Formation energy: −1.331 eV per atom, from bcc Rb (space group Im-3m), fcc Cu (space group Fm-3m), hcp Zr (space group P6_3/mmc) and orthorhombic S₈ (space group Fddd).", "Magnetism: no moments survive from a start with parallel spins.", "Band gap (PBE+D3): 0.58 eV, direct, at Γ."]}, "run_times": {"this_calculation": ["The learned potential PET-MAD, first guess at the structure, which DFT may not use (12 atoms): 14 s on 4 vCPUs (Intel Xeon).", "PBE+D3 single point, 3 runs (12 atoms): from 6 s (144 k-points) to 8 s (192 k-points) on 4 vCPUs (AMD EPYC), summing to 21 s.", "PBE+D3 relaxation (12 atoms, 80 k-points, 6 steps): 12 s on 4 vCPUs (AMD EPYC).", "PBE+D3 single point with band energies (12 atoms, 120 k-points, bands at 118 k-points): 6 s on 16 vCPUs (AMD EPYC).", "PBE+D3 single point with band energies (12 atoms, 120 k-points, bands at 4 k-points): 6 s on 4 vCPUs (AMD EPYC).", "s-dftd3, D3 dispersion energies at several volumes (12 atoms): 1 s on 4 vCPUs (AMD EPYC).", "Together these used 5.2 vCPU-minutes."]}}